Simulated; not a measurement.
{"material": "amorphous SiO₂/largely crystalline HfO₂ with an oxide layer of 75% Sn and 25% Ce", "family": "dipole layers between amorphous silica and largely crystalline hafnia", "design": {"dopant": "Sn", "codopant": "Ce", "share": 25}, "added_cations_1e14_per_cm2": {"Ce": 1.81, "Sn": 5.44}, "method": "Learned potentials made this structure. NEP89 quenched the two films, and PET-MAD relaxed them, and then, with every mass set to 25 u, melted the middle of the stack at 5000 K, held it at 3200 K for 4.5 ps, cooled it to 1400 K in 9 ps and then to 100 K, and relaxed it. r²SCAN at 500 eV (PAW, Γ point, dipole correction) then relaxed it for up to 12 steps, towards 0.12 eV/Å. Atoms tagged 0 stayed where the potentials put them, and those tagged 2 moved as one body. The undoped stacks' and crystalline oxides' values were calculated beforehand in the DFT code, with the same PAW files. A threshold shift is the vacuum step of a blank, which is the same stack with a layer of HfO₂, less this stack's.", "check_against_measurements": "This method missed its check: for six elements, differences between mean shifts were 0.32 V off, where 0.25 was allowed and predicting no change gives 0.44. That supports a large change's direction, and not its size. The other quantities are unchecked. No measured shift was compared for Ce. No measured shift was compared for Sn.", "limits": "There is no silicon channel, gate metal or fixed charge, and the layer was put at the interface by hand. The potentials have no explicit long-range electrostatics. PET-MAD's energies favour large dipoles more than r²SCAN's do, so it probably exaggerates differences between layers. The slab's free faces can set its gap. The melt's height is fixed by an assumed volume for each oxide, which the added thickness mostly repeats.", "note": "This is one small glass. Its step scatters from glass to glass by 0.6 to 1.2 V, depending on the layer, so only the mean of many is a prediction. A state's shares are as the DFT code divides it among the atoms, and another division would give other shares.", "zero_of_the_shifts": "The blank only adds HfO₂ to HfO₂, which should shift nothing, yet its vacuum step lies 0.26 ± 0.05 V from that of the stack with no layer, for an unknown cause. So the zero of these shifts is unsure by about that much, and those from the blank were mostly more negative than the measured ones. This layer's mean shift is negative from the blank and positive from the stack with no layer, so the calculation doesn't show which way it moves a threshold.", "threshold_shift_of_all_cells_V": {"mean": -0.17, "standard_error": 0.061, "cells": 120, "mean_from_the_stack_with_no_layer": 0.108}, "r2SCAN": {"vacuum_step_hafnia_less_silica_eV": -0.549, "slab_gap_eV": 1.077, "highest_filled_state_shares": {"Si": 0.0, "O": 0.96, "Hf": 0.04, "Ce": 0.0, "Sn": 0.0}, "lowest_empty_state_shares": {"Si": 0.0, "O": 0.04, "Hf": 0.0, "Ce": 0.95, "Sn": 0.0}, "threshold_shift_V": -0.843, "largest_force_left_eV_per_angstrom": 0.203, "dopants": {"Ce": {"effective_coordination_number": 4.68, "oxygen_bond_angstrom": 2.202, "share_of_its_oxygens_on_Si": 0.3, "share_of_its_oxygens_on_Hf": 0.8}, "Sn": {"effective_coordination_number": 4.94, "oxygen_bond_angstrom": 2.031, "share_of_its_oxygens_on_Si": 0.31, "share_of_its_oxygens_on_Hf": 0.77}}, "Si_O_Si_bridges": 39, "oxygens_on_one_Si": 18, "O_O_bonds": 0}, "structure_from_the_learned_potentials": {"cell_angstrom": [10.5, 10.5, 29.0], "elements": "Si O O O O O O O O O Si Si O Si O O O O O Si O O Si Si Si O O Si O O O O O Si Si Si Si O O O Si O Si O O Si O Si O O O O O O O Si Si O O Si O Si Si O O Si O O O O O Si Hf Hf O Hf Hf O O O Hf O Hf O O O O O O O O O O O Hf Hf O O O O O O O O O O O Hf O O O Hf O Hf Hf O Hf O O Hf O Hf Hf O O Hf O O Hf O O Hf Hf O Hf O O O Hf O Hf O O Hf O O Ce O O Sn O O O O O Sn O O Ce O O Sn O O O Sn Sn Sn", "tags": "010010000000111110100001100110100011110101010110101010110010011000011110111212122212222222211122112221121221121212111212122211122111212111121221111111111111111111111111", "positions_angstrom": [[1.001, 0.464, 6.054], [1.222, 9.644, 9.792], [0.733, 9.462, 5.428], [10.414, 1.648, 5.713], [3.95, 10.056, 10.008], [9.079, 9.995, 8.392], [3.467, 5.588, 7.267], [7.79, 6.24, 5.066], [2.524, 7.428, 5.441], [0.857, 7.606, 7.379], [3.625, 1.691, 6.518], [9.263, 5.832, 5.649], [8.012, 0.453, 11.861], [2.411, 8.993, 13.403], [7.054, 0.292, 17.682], [4.843, 2.558, 15.253], [7.995, 6.789, 10.986], [1.061, 4.887, 7.616], [3.89, 3.163, 11.815], [0.24, 6.236, 8.009], [2.949, 3.075, 7.005], [9.174, 3.035, 7.746], [0.988, 7.881, 5.777], [8.935, 5.692, 10.28], [2.645, 3.104, 10.777], [4.939, 6.402, 5.118], [7.831, 2.153, 5.688], [8.895, 1.542, 11.035], [10.3, 6.274, 9.586], [4.55, 7.909, 7.198], [1.335, 8.895, 14.696], [6.599, 3.22, 7.746], [0.977, 0.293, 7.66], [2.572, 4.368, 7.879], [5.334, 2.399, 11.669], [0.066, 10.472, 8.97], [8.16, 6.441, 17.084], [7.335, 9.1, 10.234], [10.41, 6.859, 5.056], [5.902, 7.784, 12.129], [3.802, 6.824, 6.233], [8.002, 2.37, 9.971], [9.294, 2.764, 6.122], [7.994, 4.888, 9.256], [5.089, 1.95, 5.85], [6.683, 7.716, 10.741], [2.9, 3.962, 9.407], [7.906, 3.385, 8.723], [2.314, 1.534, 10.472], [3.947, 0.714, 7.751], [8.556, 7.735, 16.146], [9.305, 6.053, 7.273], [10.137, 1.045, 10.124], [6.349, 5.993, 7.228], [1.432, 3.909, 11.452], [6.621, 1.665, 18.37], [7.565, 9.588, 8.722], [6.233, 4.165, 5.291], [8.534, 8.701, 18.579], [6.339, 5.727, 5.621], [6.504, 0.295, 8.496], [4.932, 0.569, 9.084], [2.434, 10.4, 10.597], [2.498, 0.951, 5.606], [7.126, 8.416, 7.703], [6.422, 2.822, 6.159], [9.533, 4.225, 5.397], [9.22, 4.698, 11.517], [5.728, 7.166, 9.535], [5.576, 1.335, 12.878], [5.224, 1.776, 10.145], [5.906, 7.376, 7.933], [0.888, 1.916, 18.145], [1.642, 8.785, 19.479], [0.569, 7.066, 19.84], [8.864, 7.098, 23.515], [4.047, 0.096, 18.457], [1.86, 8.352, 21.93], [6.703, 3.029, 17.542], [1.863, 0.378, 22.125], [3.613, 9.764, 22.414], [5.362, 8.352, 21.932], [8.867, 0.037, 19.396], [0.116, 5.948, 23.938], [3.612, 3.141, 23.885], [8.863, 5.626, 22.129], [0.113, 8.388, 23.887], [5.361, 3.102, 21.929], [7.109, 3.14, 23.885], [7.112, 8.39, 23.89], [3.614, 0.701, 23.939], [4.772, 6.491, 19.28], [0.618, 3.315, 14.648], [4.962, 4.966, 17.101], [3.613, 4.513, 22.414], [0.113, 9.763, 22.417], [1.013, 8.855, 17.376], [2.494, 6.905, 18.111], [0.113, 3.14, 23.883], [7.112, 0.701, 23.944], [1.863, 3.103, 21.929], [7.302, 4.314, 20.192], [2.116, 0.351, 18.842], [3.614, 5.95, 23.941], [6.653, 10.399, 15.006], [8.862, 8.352, 21.932], [5.365, 0.377, 22.125], [4.603, 6.928, 17.265], [1.373, 1.316, 16.305], [5.362, 5.627, 22.126], [6.721, 6.992, 17.643], [7.112, 9.763, 22.419], [0.003, 9.594, 20.277], [1.864, 7.098, 23.512], [1.54, 7.275, 16.246], [5.102, 1.696, 18.991], [6.092, 3.903, 15.794], [8.862, 0.376, 22.13], [3.633, 9.205, 20.073], [5.363, 1.848, 23.512], [0.026, 4.55, 20.289], [8.863, 1.848, 23.514], [5.362, 7.098, 23.515], [7.111, 5.951, 23.939], [5.237, 8.886, 18.074], [9.846, 4.164, 15.923], [7.032, 9.748, 20.344], [0.113, 0.701, 23.939], [1.864, 1.85, 23.512], [9.678, 3.229, 17.71], [10.228, 1.702, 19.838], [1.73, 5.238, 19.422], [7.111, 4.514, 22.414], [9.799, 0.44, 17.65], [0.114, 4.514, 22.413], [5.618, 7.942, 15.631], [3.405, 4.549, 20.288], [6.478, 3.552, 11.718], [5.81, 8.127, 19.959], [1.866, 5.628, 22.122], [7.049, 8.965, 16.72], [3.609, 8.391, 23.884], [8.862, 3.102, 21.93], [4.803, 0.64, 14.772], [3.833, 9.537, 13.979], [6.1, 5.195, 14.094], [5.341, 4.364, 19.378], [7.215, 6.903, 20.476], [7.683, 1.777, 19.589], [0.129, 3.863, 12.848], [2.109, 9.981, 12.15], [2.762, 7.472, 12.988], [9.381, 10.472, 14.641], [4.054, 0.172, 16.539], [1.798, 3.72, 18.234], [9.055, 7.267, 19.934], [9.289, 4.985, 13.959], [0.376, 5.763, 16.268], [4.762, 7.176, 13.799], [3.335, 6.766, 15.631], [9.401, 2.336, 12.396], [7.625, 4.386, 13.046], [7.67, 2.844, 14.533], [9.041, 5.984, 18.362], [7.954, 5.073, 16.213], [7.922, 0.95, 13.782], [9.027, 3.328, 19.735], [0.26, 10.263, 15.995]]}, "structure_after_r2SCAN": {"cell_angstrom": [10.5, 10.5, 29.0], "elements": "Si O O O O O O O O O Si Si O Si O O O O O Si O O Si Si Si O O Si O O O O O Si Si Si Si O O O Si O Si O O Si O Si O O O O O O O Si Si O O Si O Si Si O O Si O O O O O Si Hf Hf O Hf Hf O O O Hf O Hf O O O O O O O O O O O Hf Hf O O O O O O O O O O O Hf O O O Hf O Hf Hf O Hf O O Hf O Hf Hf O O Hf O O Hf O O Hf Hf O Hf O O O Hf O Hf O O Hf O O Ce O O Sn O O O O O Sn O O Ce O O Sn O O O Sn Sn Sn", "tags": "010010000000111110100001100110100011110101010110101010110010011000011110111212122212222222211122112221121221121212111212122211122111212111121221111111111111111111111111", "positions_angstrom": [[1.001, 0.464, 6.054], [1.257, 9.673, 9.787], [0.733, 9.462, 5.428], [10.414, 1.648, 5.713], [3.986, 10.161, 10.043], [9.079, 9.995, 8.392], [3.467, 5.588, 7.267], [7.79, 6.24, 5.066], [2.524, 7.428, 5.441], [0.857, 7.606, 7.379], [3.625, 1.691, 6.518], [9.263, 5.832, 5.649], [8.054, 0.483, 11.887], [2.497, 9.337, 13.388], [7.37, 0.809, 17.481], [4.963, 3.046, 15.214], [7.909, 6.606, 11.12], [1.061, 4.887, 7.616], [3.865, 3.222, 11.767], [0.24, 6.236, 8.009], [2.949, 3.075, 7.005], [9.174, 3.035, 7.746], [0.988, 7.881, 5.777], [8.924, 5.653, 10.228], [2.634, 3.177, 10.729], [4.939, 6.402, 5.118], [7.831, 2.153, 5.688], [8.939, 1.541, 11.029], [10.257, 6.327, 9.578], [4.55, 7.909, 7.198], [1.418, 9.266, 14.666], [6.599, 3.22, 7.746], [0.977, 0.293, 7.66], [2.572, 4.368, 7.879], [5.376, 2.631, 11.554], [0.07, 10.46, 8.96], [8.506, 6.956, 16.94], [7.542, 8.999, 10.21], [10.41, 6.859, 5.056], [5.952, 8.047, 12.056], [3.802, 6.824, 6.233], [8.018, 2.408, 10.01], [9.294, 2.764, 6.122], [7.969, 4.921, 9.174], [5.089, 1.95, 5.85], [6.737, 7.713, 10.733], [2.936, 4.06, 9.4], [7.906, 3.385, 8.723], [2.302, 1.636, 10.315], [3.947, 0.714, 7.751], [8.968, 8.224, 16.012], [9.305, 6.053, 7.273], [10.146, 1.051, 10.088], [6.349, 5.993, 7.228], [1.419, 3.963, 11.407], [7.054, 2.189, 18.192], [7.565, 9.588, 8.722], [6.233, 4.165, 5.291], [8.998, 9.232, 18.504], [6.339, 5.727, 5.621], [6.504, 0.295, 8.496], [4.944, 0.648, 9.083], [2.445, 10.52, 10.546], [2.498, 0.951, 5.606], [7.126, 8.416, 7.703], [6.422, 2.822, 6.159], [9.533, 4.225, 5.397], [9.236, 4.545, 11.344], [5.771, 7.171, 9.541], [5.703, 1.64, 12.789], [5.251, 1.924, 10.056], [5.906, 7.376, 7.933], [1.315, 2.369, 17.977], [2.086, 9.305, 19.406], [0.994, 7.574, 19.735], [9.326, 7.652, 23.375], [4.511, 0.614, 18.381], [2.322, 8.907, 21.791], [7.134, 3.536, 17.332], [2.325, 0.932, 21.986], [4.074, 10.319, 22.275], [5.824, 8.907, 21.793], [9.305, 0.536, 19.385], [0.578, 6.503, 23.799], [4.074, 3.696, 23.746], [9.325, 6.18, 21.989], [0.575, 8.942, 23.748], [5.823, 3.656, 21.79], [7.57, 3.695, 23.745], [7.574, 8.945, 23.75], [4.076, 1.256, 23.799], [5.214, 7.009, 19.189], [0.581, 3.497, 14.607], [5.335, 5.5, 16.999], [4.075, 5.068, 22.274], [0.575, 10.317, 22.277], [1.306, 9.3, 17.351], [2.881, 7.361, 18.044], [0.575, 3.694, 23.744], [7.574, 1.255, 23.804], [2.325, 3.657, 21.79], [7.77, 4.834, 20.037], [2.566, 0.862, 18.716], [4.075, 6.505, 23.802], [6.649, 10.828, 14.887], [9.324, 8.907, 21.793], [5.826, 0.931, 21.985], [4.992, 7.466, 17.194], [1.662, 1.638, 16.124], [5.824, 6.182, 21.986], [7.122, 7.554, 17.544], [7.574, 10.318, 22.279], [0.49, 10.152, 20.171], [2.326, 7.652, 23.373], [1.821, 7.723, 16.23], [5.538, 2.275, 18.83], [6.308, 4.335, 15.661], [9.324, 0.931, 21.99], [4.1, 9.735, 19.958], [5.825, 2.403, 23.373], [0.445, 5.097, 20.149], [9.324, 2.403, 23.374], [5.824, 7.653, 23.375], [7.573, 6.506, 23.799], [5.655, 9.403, 17.937], [10.048, 4.667, 15.824], [7.452, 10.31, 20.206], [0.575, 1.255, 23.8], [2.326, 2.404, 23.373], [10.083, 3.731, 17.577], [10.708, 2.236, 19.717], [2.174, 5.718, 19.316], [7.573, 5.068, 22.274], [10.156, 0.987, 17.626], [0.576, 5.068, 22.274], [5.99, 8.366, 15.496], [3.883, 5.043, 20.142], [6.409, 3.891, 11.568], [6.288, 8.654, 19.817], [2.327, 6.182, 21.983], [7.452, 9.531, 16.458], [4.071, 8.946, 23.745], [9.324, 3.657, 21.791], [4.831, 1.128, 14.688], [3.896, 9.956, 13.934], [6.228, 5.616, 13.968], [5.807, 4.887, 19.273], [7.672, 7.411, 20.355], [8.133, 2.302, 19.396], [0.106, 3.938, 12.788], [2.096, 10.254, 12.12], [2.872, 7.82, 13.001], [9.144, 10.758, 15.068], [4.29, 0.588, 16.484], [2.204, 4.201, 18.129], [9.501, 7.734, 19.769], [9.381, 5.288, 13.717], [0.758, 6.159, 15.985], [4.902, 7.598, 13.799], [3.638, 7.322, 15.615], [9.561, 2.251, 12.41], [7.636, 4.766, 12.837], [7.725, 3.216, 14.296], [9.467, 6.487, 18.154], [8.211, 5.608, 16.057], [8.012, 1.268, 13.733], [9.493, 3.831, 19.6], [0.422, 10.642, 15.988]]}, "run_times": ["melt and quench of 2 cells with the learned potential PET-MAD, 64 runs (168 atoms): 2,030 to 7,468 s each on 4 vCPUs (AMD EPYC, Intel Xeon).", "r²SCAN relaxation, 128 runs (168 atoms): 374 to 7,427 s each on 16 vCPUs (AMD EPYC, Intel Xeon).", "HSE06 single point, 3 runs (168 atoms): 549 to 1,929 s each on 16 vCPUs (AMD EPYC, Intel Xeon)."]}